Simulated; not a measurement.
{"formula": "Ni14ZnIn", "space_group": "Amm2", "property": "relaxed structure and formation energy", "method": {"name": "r²SCAN", "program": "dft", "known_error": "On magnetic metals in our tests, it missed measured formation enthalpies by 0.08 eV per atom and volumes by 2% on average. Its competing phases and elements may have used any of our builds. Put on one zero, their energies agreed within 0.13 meV per atom in nine of ten, but about one magnetic run in fifty ended in another state."}, "notes": ["A learned potential took the relaxation's first steps, and DFT finished it. No distortion of lower symmetry was looked for, except any that an order of spins or orbitals brings, so the crystal may be unstable against one.", "The hull is built from a list of measured and predicted phases of these elements, in the same method. Most of those were relaxed by a learned potential and then loosely by DFT, which in a few left the potential's cell as it was.", "In our tests the cohesive energies of 22 transition metals missed by 0.4 eV per atom on average, and a compound carries its elements' errors in proportion.", "The states at the Fermi level are averaged over about 0.1 eV.", "A label such as Ni1 counts that element's sites, in the structure's order.", "The formation energy is relative to ferromagnetic fcc Ni, hcp Zn and tetragonal In.", "Our list of phases has no other structure of this formula, so none was compared.", "r²SCAN can give a metal moments that are too large, or that the real one lacks, and can choose the wrong order."], "structure": {"cell": {"a": 8.206, "b": 5.076, "c": 8.635}, "sites": [["Ni", "2a", 0, 0, 0.0002], ["Ni", "2a", 0, 0, 0.5001], ["Ni", "4c", 0.2475, 0, 0.1669], ["Ni", "4c", 0.241, 0, 0.6651], ["Ni", "4d", 0, 0.2511, 0.7483], ["Ni", "4e", 0.5, 0.2507, 0.0878], ["Ni", "8f", 0.2392, 0.2544, 0.9192], ["Zn", "2b", 0.5, 0, 0.34], ["In", "2b", 0.5, 0, 0.8388]], "relaxed_in": "r²SCAN", "before_relaxation": {"source": "a guess, made by putting other elements into a known structure and scaling its cell", "space_group": "Amm2", "cell": {"a": 8.262, "b": 5.115, "c": 8.686}, "sites": [["Ni", "2a", 0, 0, 0.0001], ["Ni", "2a", 0, 0, 0.5], ["Ni", "4c", 0.2465, 0, 0.1682], ["Ni", "4c", 0.2478, 0, 0.6681], ["Ni", "4d", 0, 0.2495, 0.7501], ["Ni", "4e", 0.5, 0.2496, 0.0898], ["Ni", "8f", 0.2468, 0.2496, 0.9196], ["Zn", "2b", 0.5, 0, 0.3402], ["In", "2b", 0.5, 0, 0.8403]]}}, "values": {"formation_energy_eV_per_atom": 0.031, "energy_above_hull_meV_per_atom": 91, "cohesive_energy_eV_per_atom": 4.28, "band_gap_eV": 0.0, "states_at_fermi_level_per_eV_per_atom": 1.11, "unenhanced_sommerfeld_coefficient_mJ_per_K2_per_mol_of_atoms": 2.6, "density_g_per_cm3": 9.25, "volume_Å3_per_atom": 11.24, "magnetic_order": "ferromagnetic", "kind_of_order_is_decided_in_this_method": true, "net_moment_μB_per_formula_unit": 8.64, "dimensions_of_bonding": 3, "is_polar": true, "nearest_neighbours_Å": {"Ni–Ni": 2.43, "Ni–Zn": 2.49, "Ni–In": 2.5}, "neighbours": {"Ni1, Ni2 and Ni5": "12 Ni at 2.43 to 2.55 Å [anticuboctahedron]", "Ni3": "11 Ni at 2.49 to 2.54 Å and 1 Zn at 2.56 Å [cuboctahedron]", "Ni4": "11 Ni at 2.44 to 2.56 Å and 1 In at 2.60 Å [cuboctahedron]", "Ni6": "2 Zn at 2.49 and 2.52 Å, 2 In at 2.50 and 2.51 Å and 8 Ni at 2.53 to 2.59 Å [anticuboctahedron]", "Ni7": "10 Ni at 2.43 to 2.59 Å, 1 Zn at 2.57 Å and 1 In at 2.59 Å [cuboctahedron]", "Zn": "10 Ni at 2.49 to 2.57 Å and 2 In at 2.54 Å [anticuboctahedron]", "In": "10 Ni at 2.50 to 2.60 Å and 2 Zn at 2.54 Å [anticuboctahedron]"}, "lowest_mixture_of_other_formulas": [{"formula": "Ni", "share_of_atoms": 0.75}, {"formula": "NiIn", "space_group": "P6/mmm", "share_of_atoms": 0.125, "formation_energy_eV_per_atom": -0.222, "structure_is_from": "the Materials Project"}, {"formula": "NiZn", "space_group": "P4/mmm", "share_of_atoms": 0.125, "formation_energy_eV_per_atom": -0.254, "structure_is_from": "the Materials Project"}], "energy_above_that_mixture_meV_per_atom": 91}, "run_times": {"relaxation_and_ground_state": ["The learned potential PET-OMat, first guess at the structure, which DFT may not use (16 atoms): 11 s on 4 vCPUs (Intel Xeon).", "r²SCAN single point, 2 runs (16 atoms): 62 s (256 k-points, light settings) and 83 s (48 k-points, spin-polarised) on 4 vCPUs (Intel Xeon).", "r²SCAN single point, 15 runs: from 27 s (16 atoms, 256 k-points, spin-polarised, light settings) to 9.2 min (32 atoms, 600 k-points, spin-polarised) on 16 vCPUs (Intel Xeon), summing to 22 min.", "r²SCAN relaxation, 3 runs (5 steps): from 28 s (16 atoms, 240 k-points) to 9.8 min (32 atoms, 600 k-points, spin-polarised) on 16 vCPUs (Intel Xeon), summing to 12 min.", "r²SCAN single point (16 atoms, 256 k-points, spin-polarised, light settings): 9.1 min on 16 vCPUs (Intel Xeon).", "r²SCAN single point with band energies (16 atoms, 1,200 k-points, bands at 219 k-points, spin-polarised): 4.5 min on 16 vCPUs (Intel Xeon).", "Together these used 13 vCPU-hours."]}}